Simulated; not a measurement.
{"formula": "ScZr2Ti", "space_group": "Pmmn", "property": "orbital make-up of the electronic states", "method": {"name": "r²SCAN, with Löwdin's projections of the states", "program": "our DFT code", "known_error": "In our tests on 61 crystals, our DFT code and VASP agreed within 0.05 eV on a centre and 1 point on a share nine times in ten, but another choice of orbitals often changes a share by 10 to 60% of itself, and typically moves a centre by 0.1 eV, or by 0.3 for an early metal's d and 0.7 for a metal's p."}, "notes": ["Our DFT code projects the states on free atoms' orbitals, made orthogonal by Löwdin's method, and our own script averages over energy, so counts and shares are approximate.", "A shell's centre is the mean energy of the middle 80% of its filled states, over all its element's atoms, and its marks are the means around their 10% and 90% points. Its count includes its share of the bonds, so a formally empty shell has one too.", "Energies are from the Fermi level, and states are counted down to −17 eV. A shell may have gaps between its marks, so its centre is a mean and needn't be a level. Weight in a distant band can pull a mark far out, and the centre too.", "Densities of states are of both spins, and are converged to about 5%, except beside narrow peaks and in dips. Those at the Fermi level are averaged over about 0.1 eV, so beside a steep edge they take in its tail.", "The rest of the states lies in shells that aren't named, such as most elements' outer s, or in no orbital, as between the atoms. Most metals' empty p shells aren't projected on, so their neighbours' counts and shares take in part of that weight.", "The d shell of Sc is wide enough to take in part of the neighbours' states, so its weight in the filled states and at the Fermi level can be too high."], "caution": "The crystal's structure or ground state is in some doubt; see the notes after the results.", "values": {"filled_shells": {"Sc 3d": {"electrons_per_atom": 1.8, "centre_eV": -0.97, "lower_mark_eV": -2.3, "upper_mark_eV": -0.2}, "Zr 4d": {"electrons_per_atom": 3.2, "centre_eV": -1.41, "lower_mark_eV": -2.6, "upper_mark_eV": -0.3}, "Ti 3d": {"electrons_per_atom": 2.8, "centre_eV": -1.26, "lower_mark_eV": -2.5, "upper_mark_eV": -0.3}}, "states_at_the_fermi_level_per_eV_per_atom": 1.09, "mean_states_per_eV_per_atom_in_ranges_from_the_fermi_level": {"−1.5 to 0 eV": 1.22, "−0.3 to 0 eV": 1.13, "0 to 0.3 eV": 1.09, "0 to 1.5 eV": 1.61}, "shares_at_the_fermi_level_percent": {"Zr 4d": 42, "Ti 3d": 24, "Sc 3d": 22, "the rest": 12}, "states_at_the_fermi_level_per_eV_per_atom_of_its_element": {"Sc 3d": 0.95, "Zr 4d": 0.91, "Ti 3d": 1.06}}, "structure": {"origin_choice": 2, "cell": {"a": 3.083, "b": 4.902, "c": 11.696}, "sites": [["Sc", "2a", 0.25, 0.25, 0.0677], ["Zr", "2a", 0.25, 0.25, 0.3267], ["Zr", "2a", 0.25, 0.25, 0.7903], ["Ti", "2b", 0.25, 0.75, 0.4522]], "relaxed_in": "r²SCAN", "starting_structure": "a calculated one from the Alexandria database"}, "ground_state": {"method": "r²SCAN", "program": "our DFT code", "energy_above_hull_meV_per_atom": 100, "magnetic_order": "antiferromagnetic", "kind_of_order_is_decided_in_this_method": false}, "notes_on_the_results": {"notes": ["Within 1.5 eV of the Fermi level the density of states, per eV and atom and averaged over about 0.1 eV, is highest (2.17) at +1.05 eV. Within 1.5 eV of the Fermi level it is lowest (1.00) at −1.25 eV.", "The remaining notes are on the crystal's structure and ground state.", "The magnetic order is undecided, since the lowest states are too close to rank with confidence. DFT often gives a metal weak moments that the real one lacks, so this one's may not be real.", "In its magnetic order, a distortion shifts atoms by up to 0.01 Å, which is averaged out in the structure that is given."]}, "run_times": {"this_property": ["Our DFT code, r²SCAN single point with density of states (16 atoms, 126 k-points, 924-point k-mesh for the density of states, spin-polarised): 5.0 min on 16 vCPUs (AMD EPYC)."]}}